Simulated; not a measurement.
{"formula": "HfGa3", "space_group": "I4/mmm", "property": "electric field gradients and quadrupole couplings", "method": {"name": "r²SCAN", "program": "dft", "known_error": "In our tests on 74 crystals, 83 quadrupole couplings of various elements lay typically 10% from the measured ones, and within 25% four times in five, though small ones can be far off."}, "notes": ["The gradients are for atoms at rest. Vzz is the tensor's principal value of largest size. A coupling is the size of eQVzz/h, for the isotope's tabulated quadrupole moment Q (Stone, IAEA, INDC(NDS)-0833, 2021). A site's number counts its element's sites in the structure's order.", "Spin–orbit coupling is left out, which can move the gradients at and beside Hf. In our tests it moved some heavy elements' by next to nothing, and Bi's in Bi₂Se₃ by over half.", "The remaining notes are on the crystal's structure and ground state.", "A crystal with this formula and space group has been made, but this one began from another, predicted structure, and needn't have the same arrangement of atoms."], "caution": "Some of these results are doubtful; see the notes after them.", "structure": {"cell": {"a": 3.926, "c": 17.338}, "sites": [["Hf", "4e", 0, 0, 0.1191], ["Ga", "4c", 0, 0.5, 0], ["Ga", "4d", 0, 0.5, 0.25], ["Ga", "4e", 0, 0, 0.3771]], "relaxed_in": "r²SCAN", "starting_structure": "a calculated one from the Alexandria database"}, "values": {"sites": {"Hf": {"Vzz_1e21_V_per_m2": -0.63, "asymmetry": 0.0, "isotope": "177Hf", "quadrupole_coupling_size_MHz": 51.6, "highest_NQR_line_MHz": 11.1}, "Ga1": {"Vzz_1e21_V_per_m2": 7.93, "asymmetry": 0.01, "Vzz_axis": "at right angles to c", "isotope": "69Ga", "quadrupole_coupling_size_MHz": 32.8, "highest_NQR_line_MHz": 16.4}, "Ga2": {"Vzz_1e21_V_per_m2": -1.9, "asymmetry": 0.0, "Vzz_axis": "along c", "isotope": "69Ga", "quadrupole_coupling_size_MHz": 7.87, "highest_NQR_line_MHz": 3.94}, "Ga3": {"Vzz_1e21_V_per_m2": 10.7, "asymmetry": 0.0, "Vzz_axis": "along c", "isotope": "69Ga", "quadrupole_coupling_size_MHz": 44.4, "highest_NQR_line_MHz": 22.2}}}, "ground_state": {"method": "r²SCAN", "program": "dft", "energy_above_hull_meV_per_atom": 0, "magnetic_order": "none"}, "notes_on_the_results": {"notes": ["By Löwdin's projections, Ga1's p orbital along the axis of Vzz holds 0.60 electrons, and the two across it 0.77 each on average; Ga2's p orbital along the axis of Vzz holds 0.75 electrons, and the two across it 0.68 each on average; Ga3's p orbital along the axis of Vzz holds 0.53 electrons, and the two across it 0.75 each on average. These counts move charge from anions to cations, so they compare only between sites with like neighbours, and to about 0.03 electron. In our tests such counts followed large changes of a gradient, but not always those of about 10%.", "At Hf, a coarser mesh of k-points may change the gradient by up to a quarter, or by 0.04 × 10²¹ V/m² where it is small."]}, "run_times": {"this_property": ["r²SCAN single point with electric field gradients (8 atoms, 3,087 k-points): 13 s on 16 vCPUs (Intel Xeon).", "r²SCAN single point with electric field gradients (8 atoms, 1,600 k-points): 43 s on 4 vCPUs (Intel Xeon).", "r²SCAN single point (8 atoms, 675 k-points): 29 s on 4 vCPUs (Intel Xeon).", "Together these used 8.3 vCPU-minutes."]}}